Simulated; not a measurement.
{"formula": "Li3Tl3PtO8", "space_group": "R-3m", "property": "relaxed structure and formation energy", "method": {"name": "r²SCAN", "program": "our DFT code", "known_error": "On oxides and halides in our tests, it missed measured formation enthalpies by 0.07 eV per atom and volumes by 1% on average. Its competing phases and elements may have used any of our builds. Put on one zero, their energies agreed within 0.13 meV per atom in nine of ten, but about one magnetic run in fifty ended in another state."}, "notes": ["The values with spin–orbit coupling rest on a further run, with no atom moved. All the others leave it out. In our tests on six compounds, our DFT code and VASP differed by 0.01 eV per atom on average in the coupling's effect on the formation energy.", "The hull is built from a list of measured and predicted phases of these elements, in the same method. Most of those were relaxed by a learned potential and then loosely by DFT, which in a few left the potential's cell as it was.", "In our tests the cohesive energies of 22 transition metals missed by 0.4 eV per atom on average, and a compound carries its elements' errors in proportion.", "Without spin–orbit coupling, which lowers free atoms of Tl, Pb, Bi and Po, the cohesive energy is too high.", "A label such as O1 counts that element's sites, in the structure's order.", "The formation energy is relative to bcc Li, hcp Tl, fcc Pt and O₂ molecules.", "Our list of phases has no other structure of this formula, so none was compared.", "In our tests on compounds of Rh, Ir, Pd, Pt or Au with oxygen or a halogen, the gap in r²SCAN was typically 30 to 50% narrower than HSE06's, which may itself be too wide.", "With spin–orbit coupling a gap in r²SCAN is usually too narrow, so it needn't be nearer the real one than the gap without."], "values": {"formation_energy_eV_per_atom": -1.171, "energy_above_hull_meV_per_atom": 32, "cohesive_energy_eV_per_atom": 3.8, "band_gap_eV": 1.22, "gap_is_direct": true, "least_direct_gap_eV": 1.22, "density_g_per_cm3": 8.6, "volume_Å3_per_atom": 12.32, "magnetic_order": "none", "formation_energy_with_spin_orbit_eV_per_atom": -1.158, "band_gap_with_spin_orbit_eV": 1.09, "least_direct_gap_with_spin_orbit_eV": 1.09, "dimensions_of_bonding": 3, "is_polar": false, "nearest_neighbours_Å": {"Pt–O": 2.01, "Li–O": 2.24, "Tl–O": 2.27}, "neighbours": {"Li": "6 O (4 at 2.24 and 2 at 2.26 Å) [LiO₆ octahedron, angles 80 to 100°]", "Tl": "6 O (2 at 2.27 and 4 at 2.32 Å) [TlO₆ octahedron, angles 74 to 106°]", "Pt": "6 O at 2.01 Å [PtO₆ octahedron]", "O1": "3 Li at 2.26 Å and 3 Tl at 2.27 Å", "O2": "1 Pt at 2.01 Å, 2 Li at 2.24 Å and 2 Tl at 2.32 Å"}, "shortest_distances_of_other_pairs_Å": {"Li–Tl": 3.11, "Li–Pt": 3.11, "Li–Li": 3.29, "Tl–Tl": 3.29, "Tl–Pt": 3.29}, "lowest_mixture_of_other_formulas": [{"formula": "LiTlO2", "space_group": "P4/nmm", "share_of_atoms": 0.622, "formation_energy_eV_per_atom": -1.279, "structure_is_from": "our own calculations"}, {"formula": "Tl2Pt2O7", "space_group": "Fd-3m", "share_of_atoms": 0.244, "formation_energy_eV_per_atom": -0.852, "structure_is_from": "the Materials Project"}, {"formula": "Li2PtO3", "space_group": "C2", "share_of_atoms": 0.133, "formation_energy_eV_per_atom": -1.495, "structure_is_from": "the Materials Project"}], "energy_above_that_mixture_meV_per_atom": 32}, "structure": {"cell": {"a": 6.588, "c": 14.749}, "sites": [["Li", "9d", 0.5, 0, 0.5], ["Tl", "9e", 0.5, 0, 0], ["Pt", "3a", 0, 0, 0], ["O", "6c", 0, 0, 0.2491], ["O", "18h", 0.146, 0.854, 0.0762]], "relaxed_in": "r²SCAN", "before_relaxation": {"source": "a guess, made by putting other elements into a known structure and scaling its cell", "space_group": "R-3m", "cell": {"a": 6.486, "c": 15.935}, "sites": [["Li", "9d", 0.5, 0, 0.5], ["Tl", "9e", 0.5, 0, 0], ["Pt", "3a", 0, 0, 0], ["O", "6c", 0, 0, 0.2573], ["O", "18h", 0.1462, 0.8538, 0.0668]]}}, "notes_on_the_results": {"notes": ["DFT reaches this structure both by itself and after a learned potential has taken the relaxation's first steps. No distortion of lower symmetry was looked for, except any that an order of spins or orbitals brings, so the crystal may be unstable against one.", "Through its 6 O, Li shares edges with 4 Li, 4 Tl and 2 Pt, and corners with 6 Tl. Through its 6 O, Tl shares edges with 4 Li, 4 Tl and 2 Pt, and corners with 6 Li. Through its 6 O, Pt shares edges with 6 Li and 6 Tl.", "No moments survive from a start with parallel spins.", "The band gap is direct, at Γ."]}, "run_times": {"relaxation_and_ground_state": ["The learned potential PET-MAD, first guess at the structure, which DFT may not use (15 atoms): 13 s on 4 vCPUs (Intel Xeon).", "Our DFT code, r²SCAN single point, 4 runs (15 atoms): from 10 s (50 k-points) to 24 s (4×4×4 k-mesh, spin-polarised) on 4 vCPUs (Intel Xeon), summing to 76 s.", "Our DFT code, r²SCAN relaxation, 3 runs (15 atoms): from 10 s (50 k-points, 2 steps) to 16 s (4×4×4 k-mesh, 5 steps) on 4 vCPUs (Intel Xeon), summing to 41 s.", "Our DFT code, r²SCAN single point with band energies, 2 runs (15 atoms, 4×4×4 k-mesh): 10 s (bands at 3 k-points) and 20 s (bands at 60 k-points) on 4 vCPUs (Intel Xeon).", "Our DFT code, r²SCAN+SOC single point with band energies, 2 runs (15 atoms, 50 k-points): 13 s (bands at 8 k-points) and 13 s (with a search for the band edges over many further k-points) on 16 vCPUs (Intel Xeon).", "Together these used 18 vCPU-minutes."]}}